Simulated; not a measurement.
{"formula": "LiBa2GaS4", "space_group": "P2_1/m", "property": "effective masses", "method": {"name": "r²SCAN+rVV10 without spin–orbit coupling or phonons, as the bare bands' conductivity masses, averaged over each edge's carriers at 300 K", "program": "The DFT code and BoltzTraP2 26.3.1", "known_error": "In our tests against HSE06 with spin–orbit coupling, r²SCAN's mean masses were 8% off for the electrons of 12 semiconductors and 13% off for the holes of nine, which were mostly too light."}, "notes": ["A carrier's mass is the harmonic mean over directions.", "The distance to the next band is the least at one k-point, among the states within 0.1 eV of the edge.", "Coordinates of k are in the reciprocal axes of the conventional cell.", "The remaining notes are on the crystal's structure and ground state.", "The gap in r²SCAN+rVV10 is typically 20 to 30% too narrow, by our tests."], "structure": {"cell": {"a": 7.211, "b": 6.952, "c": 8.226, "beta": 106.59}, "sites": [["Li", "2e", 0.2213, 0.25, 0.3055], ["Ba", "2e", 0.745, 0.25, 0.4367], ["Ba", "2e", 0.7599, 0.25, 0.9398], ["Ga", "2e", 0.2234, 0.25, 0.8042], ["S", "2e", 0.3957, 0.25, 0.0847], ["S", "2e", 0.4018, 0.25, 0.6132], ["S", "4f", 0.0116, 0.0011, 0.7471]], "relaxed_in": "r²SCAN+rVV10", "starting_structure": "a calculated one from the Open Quantum Materials Database"}, "values": {"electron_mass_mₑ": 0.49, "electron_masses_by_direction_mₑ": {"along c": 0.35, "normal to the bc plane": 0.49, "along b": 0.79}, "electron_density_of_states_mass_mₑ": 0.51, "effective_density_of_conduction_states_at_300_K_per_cm3": 9e+18, "conduction_bottom_at": "zone-boundary point k = (0.5, 0, 0)", "distance_to_the_next_conduction_band_eV": 0.6, "hole_mass_mₑ": 0.82, "hole_masses_by_direction_mₑ": {"along b": 0.32, "at 3° from the normal to the bc plane": 2.7, "at 3° from c": 6.2}, "hole_density_of_states_mass_mₑ": 1.5, "effective_density_of_valence_states_at_300_K_per_cm3": 4.8e+19, "valence_top_at": "Γ", "distance_to_the_next_valence_band_eV": 0.12}, "ground_state": {"method": "r²SCAN+rVV10", "program": "dft", "energy_above_hull_meV_per_atom": 0, "magnetic_order": "none"}, "run_times": {"this_property": ["r²SCAN+rVV10 single point with band energies, 6 runs (16 atoms, 24 k-points): from 9 s (bands at 48 k-points) to 22 s (bands at 320 k-points) on 16 vCPUs (AMD EPYC), summing to 97 s.", "BoltzTraP2, band interpolation and Boltzmann transport (16 atoms, 6 bands, 720 irreducible k-points): 34 s on 4 vCPUs (AMD EPYC).", "Together these used 28 vCPU-minutes."]}}